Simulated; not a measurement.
{"material": "amorphous SiO₂/largely crystalline HfO₂ with an oxide layer of 75% Pa and 25% In", "family": "dipole layers between amorphous silica and largely crystalline hafnia", "design": {"dopant": "In", "codopant": "Pa", "share": 75}, "added_cations_1e14_per_cm2": {"In": 1.81, "Pa": 5.44}, "method": "Learned potentials made this structure. NEP89 quenched the two films, and PET-MAD relaxed them, and then, with every mass set to 25 u, melted the middle of the stack at 5000 K, held it at 3200 K for 4.5 ps, cooled it to 1400 K in 9 ps and then to 100 K, and relaxed it. r²SCAN at 500 eV (PAW, Γ point, dipole correction) then relaxed it for up to 12 steps, towards 0.12 eV/Å. Atoms tagged 0 stayed where the potentials put them, and those tagged 2 moved as one body. The undoped stacks' and crystalline oxides' values were calculated beforehand in the DFT code, with the same PAW files. A threshold shift is the vacuum step of a blank, which is the same stack with a layer of HfO₂, less this stack's.", "check_against_measurements": "This method missed its check: for six elements, differences between mean shifts were 0.32 V off, where 0.25 was allowed and predicting no change gives 0.44. That supports a large change's direction, and not its size. The other quantities are unchecked. No measured shift was compared for In. No measured shift was compared for Pa.", "limits": "There is no silicon channel, gate metal or fixed charge, and the layer was put at the interface by hand. The potentials have no explicit long-range electrostatics. PET-MAD's energies favour large dipoles more than r²SCAN's do, so it probably exaggerates differences between layers. The slab's free faces can set its gap. The melt's height is fixed by an assumed volume for each oxide, which the added thickness mostly repeats.", "note": "This is one small glass. Its step scatters from glass to glass by 0.6 to 1.2 V, depending on the layer, so only the mean of many is a prediction. A state's shares are as the DFT code divides it among the atoms, and another division would give other shares.", "zero_of_the_shifts": "The blank only adds HfO₂ to HfO₂, which should shift nothing, yet its vacuum step lies 0.26 ± 0.05 V from that of the stack with no layer, for an unknown cause. So the zero of these shifts is unsure by about that much, and those from the blank were mostly more negative than the measured ones. This layer's mean shift is negative from the blank and positive from the stack with no layer, so the calculation doesn't show which way it moves a threshold.", "threshold_shift_of_all_cells_V": {"mean": -0.176, "standard_error": 0.06, "cells": 127, "mean_from_the_stack_with_no_layer": 0.085}, "r2SCAN": {"vacuum_step_hafnia_less_silica_eV": -0.777, "slab_gap_eV": 2.468, "highest_filled_state_shares": {"Si": 0.0, "O": 0.95, "Hf": 0.04, "Pa": 0.0, "In": 0.0}, "lowest_empty_state_shares": {"Si": 0.0, "O": 0.09, "Hf": 0.0, "Pa": 0.9, "In": 0.0}, "threshold_shift_V": -0.917, "largest_force_left_eV_per_angstrom": 0.094, "dopants": {"In": {"effective_coordination_number": 4.58, "oxygen_bond_angstrom": 2.089, "share_of_its_oxygens_on_Si": 0.3, "share_of_its_oxygens_on_Hf": 0.3}, "Pa": {"effective_coordination_number": 4.5, "oxygen_bond_angstrom": 2.115, "share_of_its_oxygens_on_Si": 0.2, "share_of_its_oxygens_on_Hf": 0.56}}, "Si_O_Si_bridges": 42, "oxygens_on_one_Si": 13, "O_O_bonds": 0}, "structure_from_the_learned_potentials": {"cell_angstrom": [10.5, 10.5, 30.0], "elements": "Si O O O O O Si O O O O O Si Si O Si O O O Si O O O Si O Si Si Si O O Si Si O Si Si Si O O O Si Si O Si O O Si O O O O O Si O Si O O O O Si O Si O Si O O O O O O O O O O O O O O O Hf Hf O O O O O Hf Hf Hf Hf O O O O O O O Hf O Hf Hf O Hf O Hf Hf O O O O O Hf O O O O O O Hf O O O Hf O O Hf Hf O Hf O O Hf O Hf Hf O Hf O O O O O O Hf Hf Pa Pa O O O O O O O O O Pa In O O Pa O O Pa Pa O O O O In O", "tags": "11011111001111111000010010000111011000100000100000101010101000101110011111122212122121211121221121222221222111211212211212111112221221221112221111111111111111111111111111", "positions_angstrom": [[9.681, 2.507, 11.687], [10.058, 5.992, 16.898], [5.498, 1.942, 7.967], [5.3, 7.958, 12.141], [8.327, 1.755, 12.247], [3.58, 8.04, 10.072], [2.553, 6.869, 9.582], [8.928, 3.975, 15.392], [8.62, 5.064, 6.868], [3.021, 6.167, 8.174], [2.71, 0.542, 12.145], [9.283, 3.964, 11.164], [4.967, 8.56, 10.699], [5.464, 2.524, 13.778], [3.284, 6.538, 13.182], [6.135, 5.244, 12.606], [4.831, 5.08, 11.658], [2.45, 4.68, 5.964], [6.457, 4.384, 8.196], [3.416, 8.642, 6.428], [3.221, 0.674, 7.607], [8.349, 5.777, 9.366], [1.993, 8.897, 7.224], [6.089, 3.212, 7.145], [4.151, 2.666, 14.709], [8.752, 9.887, 7.49], [2.376, 6.126, 6.659], [6.188, 8.374, 7.979], [5.011, 3.895, 6.142], [3.738, 1.736, 10.077], [3.269, 5.34, 12.082], [4.083, 0.931, 11.409], [9.232, 0.253, 6.19], [8.786, 5.484, 10.901], [10.317, 7.398, 17.591], [0.744, 7.982, 7.751], [3.233, 3.182, 7.96], [9.786, 8.64, 7.662], [1.123, 7.582, 9.283], [7.53, 5.58, 7.983], [8.826, 3.444, 6.769], [0.48, 1.343, 7.807], [0.002, 1.269, 6.248], [3.533, 9.895, 5.398], [2.459, 5.781, 10.751], [3.462, 3.5, 6.361], [7.404, 2.807, 6.297], [4.726, 8.61, 7.362], [8.807, 0.345, 8.809], [3.287, 2.171, 5.454], [7.433, 5.653, 11.794], [3.953, 1.818, 8.509], [0.139, 2.478, 13.018], [2.821, 0.724, 6.001], [2.642, 3.981, 12.636], [9.991, 2.781, 5.841], [5.078, 1.756, 12.381], [9.069, 2.975, 8.311], [4.481, 7.581, 13.63], [6.768, 6.92, 7.561], [9.789, 1.638, 8.868], [0.836, 6.633, 6.821], [2.333, 9.94, 13.349], [7.237, 9.408, 7.315], [5.015, 10.177, 10.997], [10.316, 1.768, 10.386], [10.221, 8.702, 16.629], [3.229, 7.18, 5.747], [1.272, 0.677, 5.487], [9.958, 6.45, 11.353], [6.329, 3.839, 13.416], [6.138, 8.4, 9.599], [0.858, 5.475, 20.633], [1.051, 0.146, 18.806], [8.851, 1.933, 20.925], [9.973, 5.442, 24.553], [1.916, 5.448, 24.592], [7.484, 3.7, 22.784], [2.28, 1.927, 19.207], [0.768, 0.193, 24.173], [6.719, 2.518, 17.451], [10.011, 3.692, 22.595], [1.917, 8.942, 24.592], [6.033, 9.053, 20.656], [4.718, 5.454, 24.534], [10.16, 0.18, 20.498], [3.349, 8.947, 23.058], [10.345, 3.772, 20.424], [4.605, 8.695, 16.923], [6.614, 8.361, 17.335], [4.719, 1.954, 24.536], [0.855, 8.938, 20.684], [10.01, 7.194, 22.596], [4.759, 7.199, 22.575], [0.838, 1.908, 20.662], [6.036, 1.819, 20.692], [8.601, 5.45, 23.08], [9.079, 3.627, 18.695], [8.601, 1.95, 23.08], [0.769, 7.195, 24.174], [7.486, 7.202, 22.784], [6.009, 0.202, 24.167], [4.718, 8.951, 24.532], [2.345, 8.959, 19.255], [0.77, 3.694, 24.175], [2.23, 0.194, 22.774], [4.758, 3.697, 22.579], [3.522, 8.868, 20.93], [7.029, 5.613, 16.649], [3.852, 5.443, 21.013], [6.011, 3.701, 24.167], [5.841, 6.328, 13.779], [4.106, 2.98, 18.647], [7.158, 5.452, 24.597], [3.508, 2.034, 20.905], [2.233, 3.697, 22.777], [9.974, 8.95, 24.552], [7.492, 9.027, 19.255], [10.127, 1.657, 16.518], [1.92, 1.943, 24.592], [4.902, 10.484, 16.14], [6.011, 7.202, 24.164], [6.912, 3.8, 20.04], [4.045, 7.828, 18.681], [4.927, 7.114, 20.382], [2.046, 2.697, 13.997], [8.795, 0.189, 18.976], [3.35, 1.947, 23.06], [7.161, 1.953, 24.602], [7.482, 0.203, 22.786], [4.901, 3.735, 20.421], [7.158, 8.953, 24.598], [3.349, 5.449, 23.06], [4.935, 0.192, 20.483], [2.23, 7.197, 22.773], [8.6, 8.953, 23.078], [8.804, 8.978, 20.937], [1.076, 7.423, 18.635], [2.496, 1.546, 17.045], [4.757, 0.2, 22.579], [9.978, 1.944, 24.548], [10.009, 0.19, 22.593], [10.306, 7.116, 20.535], [7.544, 1.894, 19.305], [0.968, 0.027, 16.543], [4.816, 1.753, 17.057], [2.513, 9.155, 17.002], [5.341, 5.385, 19.093], [6.762, 9.025, 14.305], [1.062, 9.052, 13.093], [1.187, 3.539, 18.732], [9.096, 7.516, 18.729], [8.913, 7.18, 14.256], [3.62, 0.181, 18.943], [8.947, 0.237, 14.414], [8.859, 2.202, 14.774], [9.976, 7.934, 12.664], [1.306, 3.651, 15.393], [1.947, 0.58, 14.5], [7.277, 10.359, 12.877], [4.692, 7.596, 15.322], [6.905, 7.074, 19.857], [7.498, 5.351, 18.783], [7.316, 7.21, 15.438], [8.536, 9.243, 11.893], [8.863, 5.475, 20.815], [3.664, 9.09, 13.64], [6.249, 0.249, 18.759], [0.076, 3.982, 17.021], [6.564, 1.538, 14.467]]}, "structure_after_r2SCAN": {"cell_angstrom": [10.5, 10.5, 30.0], "elements": "Si O O O O O Si O O O O O Si Si O Si O O O Si O O O Si O Si Si Si O O Si Si O Si Si Si O O O Si Si O Si O O Si O O O O O Si O Si O O O O Si O Si O Si O O O O O O O O O O O O O O O Hf Hf O O O O O Hf Hf Hf Hf O O O O O O O Hf O Hf Hf O Hf O Hf Hf O O O O O Hf O O O O O O Hf O O O Hf O O Hf Hf O Hf O O Hf O Hf Hf O Hf O O O O O O Hf Hf Pa Pa O O O O O O O O O Pa In O O Pa O O Pa Pa O O O O In O", "tags": "11011111001111111000010010000111011000100000100000101010101000101110011111122212122121211121221121222221222111211212211212111112221221221112221111111111111111111111111111", "positions_angstrom": [[9.606, 2.505, 11.657], [9.752, 6.15, 16.842], [5.498, 1.942, 7.967], [5.256, 8.038, 12.158], [8.223, 1.791, 12.196], [3.551, 8.007, 10.09], [2.526, 6.844, 9.583], [8.671, 4.054, 15.412], [8.62, 5.064, 6.868], [3.021, 6.167, 8.174], [2.614, 0.561, 12.086], [9.248, 3.959, 11.107], [4.924, 8.577, 10.688], [5.328, 2.534, 13.813], [3.22, 6.569, 13.15], [6.064, 5.272, 12.638], [4.778, 5.125, 11.663], [2.45, 4.68, 5.964], [6.457, 4.384, 8.196], [3.416, 8.642, 6.428], [3.221, 0.674, 7.607], [8.314, 5.798, 9.376], [1.993, 8.897, 7.224], [6.089, 3.212, 7.145], [4.017, 2.655, 14.749], [8.752, 9.887, 7.49], [2.376, 6.126, 6.659], [6.188, 8.374, 7.979], [5.011, 3.895, 6.142], [3.733, 1.788, 10.077], [3.209, 5.345, 12.08], [4.007, 0.943, 11.398], [9.232, 0.253, 6.19], [8.731, 5.476, 10.907], [10.003, 7.531, 17.592], [0.744, 7.982, 7.751], [3.233, 3.182, 7.96], [9.786, 8.64, 7.662], [1.107, 7.574, 9.281], [7.53, 5.58, 7.983], [8.826, 3.444, 6.769], [0.48, 1.343, 7.807], [0.002, 1.269, 6.248], [3.533, 9.895, 5.398], [2.403, 5.737, 10.733], [3.462, 3.5, 6.361], [7.404, 2.807, 6.297], [4.726, 8.61, 7.362], [8.807, 0.345, 8.809], [3.287, 2.171, 5.454], [7.382, 5.588, 11.815], [3.953, 1.818, 8.509], [0.035, 2.52, 13.008], [2.821, 0.724, 6.001], [2.602, 3.993, 12.685], [9.991, 2.781, 5.841], [4.984, 1.73, 12.422], [9.069, 2.975, 8.311], [4.393, 7.632, 13.607], [6.768, 6.92, 7.561], [9.789, 1.638, 8.868], [0.836, 6.633, 6.821], [2.204, 9.98, 13.287], [7.237, 9.408, 7.315], [4.938, 10.2, 10.95], [10.293, 1.752, 10.394], [9.889, 8.842, 16.644], [3.229, 7.18, 5.747], [1.272, 0.677, 5.487], [9.888, 6.45, 11.377], [6.174, 3.862, 13.46], [6.106, 8.409, 9.599], [0.518, 5.607, 20.632], [0.701, 0.259, 18.742], [8.526, 2.09, 20.917], [9.631, 5.583, 24.542], [1.574, 5.589, 24.581], [7.142, 3.841, 22.773], [1.928, 2.061, 19.176], [0.426, 0.334, 24.162], [6.356, 2.722, 17.507], [9.668, 3.833, 22.584], [1.575, 9.083, 24.581], [5.698, 9.23, 20.615], [4.375, 5.595, 24.523], [9.824, 0.309, 20.484], [3.006, 9.088, 23.046], [10.003, 3.91, 20.423], [4.339, 8.721, 16.88], [6.342, 8.481, 17.338], [4.377, 2.094, 24.524], [0.533, 9.085, 20.668], [9.668, 7.335, 22.585], [4.417, 7.34, 22.564], [0.501, 2.035, 20.628], [5.702, 1.957, 20.694], [8.259, 5.591, 23.069], [8.737, 3.78, 18.694], [8.258, 2.091, 23.068], [0.426, 7.336, 24.163], [7.144, 7.343, 22.773], [5.667, 0.343, 24.156], [4.376, 9.092, 24.52], [2.027, 9.092, 19.237], [0.427, 3.835, 24.163], [1.888, 0.335, 22.763], [4.416, 3.838, 22.568], [3.193, 8.996, 20.91], [6.81, 5.784, 16.675], [3.507, 5.582, 20.993], [5.668, 3.842, 24.156], [5.808, 6.399, 13.782], [3.766, 3.075, 18.633], [6.816, 5.593, 24.586], [3.153, 2.183, 20.888], [1.89, 3.838, 22.766], [9.631, 9.091, 24.54], [7.149, 9.164, 19.242], [9.889, 1.741, 16.48], [1.578, 2.084, 24.581], [4.609, 10.527, 16.16], [5.668, 7.343, 24.153], [6.574, 3.962, 20.095], [3.724, 7.953, 18.664], [4.583, 7.254, 20.385], [1.91, 2.753, 14.043], [8.414, 0.338, 19.0], [3.007, 2.088, 23.049], [6.818, 2.094, 24.591], [7.14, 0.344, 22.774], [4.547, 3.87, 20.41], [6.816, 9.094, 24.587], [3.006, 5.59, 23.048], [4.579, 0.352, 20.485], [1.887, 7.338, 22.762], [8.258, 9.094, 23.067], [8.48, 9.097, 20.908], [0.751, 7.547, 18.633], [2.21, 1.64, 17.0], [4.415, 0.341, 22.568], [9.636, 2.085, 24.537], [9.666, 0.331, 22.582], [9.98, 7.259, 20.54], [7.206, 2.059, 19.319], [0.741, 0.12, 16.497], [4.543, 1.791, 17.123], [2.229, 9.241, 16.975], [5.025, 5.526, 19.088], [6.642, 9.101, 14.33], [0.953, 9.089, 12.95], [0.849, 3.68, 18.694], [8.754, 7.608, 18.709], [8.774, 7.272, 14.224], [3.258, 0.326, 18.947], [8.819, 0.336, 14.337], [8.726, 2.3, 14.709], [9.837, 7.981, 12.623], [1.048, 3.724, 15.36], [1.781, 0.599, 14.445], [7.14, 10.404, 12.883], [4.548, 7.634, 15.291], [6.569, 7.217, 19.916], [7.157, 5.5, 18.848], [7.239, 7.316, 15.476], [8.373, 9.282, 11.889], [8.531, 5.616, 20.787], [3.535, 9.126, 13.6], [5.871, 0.436, 18.704], [-0.233, 4.13, 16.982], [6.466, 1.57, 14.472]]}, "run_times": ["melt and quench of 2 cells with the learned potential PET-MAD, 64 runs (170 atoms): 4,447 to 6,312 s each on 4 vCPUs (AMD EPYC).", "r²SCAN relaxation, 128 runs (170 atoms): 335 to 3,341 s each on 16 vCPUs (AMD EPYC, Intel Xeon).", "HSE06 single point, 4 runs (170 atoms): 583 to 734 s each on 16 vCPUs (AMD EPYC)."]}